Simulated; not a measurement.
{"formula": "CeErS3", "space_group": "P2_1/m", "property": "surface energy and work function", "of": {"face": "(1 0 0)", "termination": "S, with Er (out of ErS) at 0.30 Å, S (out of ErS) at 1.03 Å and CeS at 1.58 Å beneath it as cut"}, "method": {"name": "r²SCAN on a slab", "program": "our DFT code", "known_error": "In our r²SCAN tests on four faces of Fe and Ni, work functions were 0.25 to 1.0 eV too low, and Fe's mean surface energy matched measurement; other magnets' are untested."}, "notes": ["The slab was started in the crystal's magnetic order, and no other was tried at the face.", "Its f electrons can settle in other orbitals than the crystal's, which isn't checked directly. In our tests that moved a metal's surface energy by about 0.1 J/m², and made an oxide's far too high.", "The surface stress is rough: in our test on one face of a metal, it went from 0.8 to 1.9 N/m with the mesh and the thickness.", "The moments are sizes, for each element's outermost atoms, however deep those lie. Each is within a sphere whose radius is about 0.4 of its atom's shortest bond, so a change in that bond at the face changes the value by that alone.", "The cut isn't flat, but goes round some atoms.", "The cut breaks 9.4 Ce–S (3.02 to 3.08 Å) and 4.7 Er–S (2.65 to 2.89 Å) bonds per nm², for the two new faces together.", "The slab is bare and stoichiometric. A learned potential (PET-OMat) chose its cut and starting positions, from which r²SCAN relaxed it, with its middle held. A reconstruction may have been missed, and no other thickness was tried.", "The remaining notes are on the crystal's structure and ground state.", "Er is calculated as trivalent, with its 4f electrons held in the core, so their moment and levels are left out. Its PAW file is pslibrary's, regenerated with an added f projector that was set by agreement with VASP.", "r²SCAN leaves the 4f electron of trivalent Ce at the Fermi level, which can make an insulator a metal. A partly filled 4f shell has several states in r²SCAN, and a calculation can end in one that is up to 0.1 eV per atom above the lowest.", "Beside the open 4f shell of trivalent Ce, Eu or Yb, the gap in r²SCAN usually opens at the 4f levels, and was 4 to 8 times too narrow in our tests on five oxides.", "r²SCAN can choose the wrong magnetic order, or give one to a crystal that really has none."], "caution": "The crystal's structure or ground state is in some doubt; see the notes after the results.", "values": {"surface_energy_J_per_m2": 0.73, "work_function_eV": 4.26, "tensile_surface_stress_averaged_over_directions_N_per_m": 0.4, "outer_atoms_move_out_from_slab_middle_A": {"S": -0.28}, "moment_within_spheres_of_topmost_atoms_μB": {"Ce": 1.0}, "their_moment_within_spheres_in_the_crystal_μB": {"Ce": 0.97}}, "structure": {"cell": {"a": 11.022, "b": 3.965, "c": 21.53, "beta": 101.28}, "sites": [["Ce", "2e", 0.0901, 0.25, 0.3636], ["Ce", "2e", 0.2001, 0.25, 0.0374], ["Ce", "2e", 0.3084, 0.25, 0.2334], ["Ce", "2e", 0.6972, 0.25, 0.2666], ["Er", "2e", 0.0303, 0.25, 0.8509], ["Er", "2e", 0.1798, 0.25, 0.546], ["Er", "2e", 0.4464, 0.25, 0.9167], ["Er", "2e", 0.5225, 0.25, 0.5875], ["S", "2e", 0.037, 0.25, 0.2295], ["S", "2e", 0.1253, 0.25, 0.6631], ["S", "2e", 0.2545, 0.25, 0.8237], ["S", "2e", 0.3641, 0.25, 0.4646], ["S", "2e", 0.4538, 0.25, 0.1346], ["S", "2e", 0.494, 0.25, 0.7201], ["S", "2e", 0.6436, 0.25, 0.0137], ["S", "2e", 0.6578, 0.25, 0.4016], ["S", "2e", 0.7482, 0.25, 0.6732], ["S", "2e", 0.795, 0.25, 0.8647], ["S", "2e", 0.9142, 0.25, 0.5367], ["S", "2e", 0.9421, 0.25, 0.0564]], "relaxed_in": "r²SCAN", "starting_structure": "a calculated one from the Materials Project", "slab": {"atoms": 80, "thickness_A": 10.8, "surface_cell": {"a": 7.93, "b": 21.53, "gamma": 90.1}}}, "ground_state": {"method": "r²SCAN", "program": "our DFT code", "energy_above_hull_meV_per_atom": 2, "magnetic_order_without_the_4f_moments_of_Er": "ferromagnetic", "kind_of_order_is_decided_in_this_method": false}, "notes_on_the_results": {"notes": ["The remaining notes are on the crystal's structure and ground state.", "The magnetic order is undecided, since the lowest states are too close to rank with confidence.", "A distortion to a lower symmetry shifts atoms by up to 0.03 Å, which is averaged out in the structure that is given."]}, "run_times": {"this_property": ["The learned potential PET-OMat, first guess at the structure, which DFT may not use (80 atoms): 12 s on 4 vCPUs (Intel Xeon).", "The learned potential PET-OMat, screening and relaxations of candidate slabs, 4 runs: from 88 s (at most 96 atoms, 1 face) to 8.2 min (at most 170 atoms, 7 faces) on 16 vCPUs (AMD EPYC), summing to 15 min.", "Our DFT code, r²SCAN relaxation in a fixed cell, 2 runs (80 atoms, 20 k-points, spin-polarised, cell with vacuum): 13 min (5 steps) and 15 min (4 steps) on 32 vCPUs (Intel Xeon).", "Our DFT code, r²SCAN relaxation in a fixed cell, 2 runs (80 atoms, 10 k-points, spin-polarised, cell with vacuum, 5 steps): 4.2 to 16 min each on 16 vCPUs.", "Our DFT code, r²SCAN single point, 3 runs (80 atoms, spin-polarised): from 11 min (147 k-points) to 14 min (140 k-points) on 32 vCPUs (Intel Xeon), summing to 37 min.", "Our DFT code, r²SCAN single point, 4 runs (80 atoms, spin-polarised): from 3.5 min (21 k-points, cell with vacuum) to 20 min (35 k-points, cell with vacuum) on 16 vCPUs, summing to 54 min.", "Our DFT code, r²SCAN single point with band energies (80 atoms, 35 k-points, bands at 17 k-points, spin-polarised, cell with vacuum): 15 min on 32 vCPUs (Intel Xeon).", "Together these used 67 vCPU-hours.", "These runs were for 4 cuts of its faces together."]}}